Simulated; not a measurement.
{"formula": "KIn(TeO3)2", "space_group": "Pnma", "property": "the band gap in LAK, TASK, mTASK or HLE17, semilocal stand-ins for a hybrid", "method": {"name": "a meta-GGA made for gaps, starting from the crystal as relaxed in r²SCAN", "program": "VASP 6.6.1", "settings": {"functional": "mTASK"}, "run_in": "mTASK", "in_general": "Each meta-GGA is self-consistent on the ground state's structure and magnetic order, without spin–orbit coupling. Against measured gaps, our mean signed errors for s–p semiconductors and for insulators over 4.5 eV were: TASK +0.1 and −0.5 eV, mTASK +0.4 and +0.5, LAK −0.2 and −2.4, HLE17 −0.3 and −1.7, and r²SCAN −0.6 and −2.5. All were low for oxides with empty d shells, and TASK averaged −0.7 in oxides and fluorides. VASP gives the levels, and our own scripts find the band edges. Any check in GPAW calls Libxc through a wrapper of our own for LAK and HLE17, and makes some of its PAW files afresh."}, "values": {"band_gap_in_mTASK_in_eV": 4.29, "excess_of_the_least_direct_gap_over_the_band_gap_in_mTASK_in_eV": 0}, "structure": {"cell": {"a": 13.387, "b": 5.852, "c": 8.313}, "sites": [["K", "4c", 0.129, 0.25, 0.0024], ["In", "4c", 0.4064, 0.25, 0.7891], ["Te", "4c", 0.1978, 0.25, 0.5122], ["Te", "4c", 0.4255, 0.25, 0.2137], ["O", "4c", 0.3363, 0.25, 0.5531], ["O", "4c", 0.4878, 0.25, 0.012], ["O", "8d", 0.0051, 0.5078, 0.8064], ["O", "8d", 0.2023, 0.005, 0.3676]], "relaxed_in": "r²SCAN", "starting_structure": "a measured one from the Crystallography Open Database"}, "notes_on_the_results": {"notes": ["Band gap in mTASK, by VASP, on the structure that r²SCAN gave: 4.29 eV, direct, at Γ.", "Band gap in r²SCAN itself, by our DFT code in the ground state: 3.35 eV, direct, at Γ."]}, "run_times": {"this_calculation": ["VASP, mTASK ground state and band-edge search (40 atoms, 18 k-points): 74 min on 16 vCPUs (AMD EPYC)."]}}